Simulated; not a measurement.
{"formula": "K2CuNbSe4", "space_group": "Fddd", "property": "electric field gradients and quadrupole couplings", "method": {"name": "r²SCAN+rVV10", "program": "dft", "known_error": "In our tests on 74 crystals, 83 quadrupole couplings of various elements lay typically 10% from the measured ones, and within 25% four times in five, though small ones can be far off."}, "notes": ["The gradients are for atoms at rest. Vzz is the tensor's principal value of largest size. A coupling is the size of eQVzz/h, for the isotope's tabulated quadrupole moment Q (Stone, IAEA, INDC(NDS)-0833, 2021).", "The remaining notes are on the crystal's structure and ground state.", "r²SCAN+rVV10 puts Cu's and Ag's filled d levels too high, so such a compound's gap is typically 0.6 to 1.1 eV too narrow, and can close."], "caution": "Some of these results are doubtful; see the notes after them.", "structure": {"origin_choice": 2, "cell": {"a": 5.709, "b": 13.387, "c": 23.793}, "sites": [["K", "16g", 0.125, 0.125, 0.4451], ["Cu", "8a", 0.125, 0.125, 0.125], ["Nb", "8b", 0.125, 0.125, 0.625], ["Se", "32h", 0.1213, 0.2707, 0.9327]], "relaxed_in": "r²SCAN+rVV10", "starting_structure": "a calculated one from the Materials Project"}, "values": {"sites": {"K": {"Vzz_1e21_V_per_m2": 0.52, "asymmetry": 0.62, "isotope": "39K", "quadrupole_coupling_size_MHz": 0.76, "highest_NQR_line_MHz": 0.404}, "Cu": {"Vzz_1e21_V_per_m2": -1.37, "asymmetry": 0.51, "Vzz_axis": "along a", "isotope": "63Cu", "quadrupole_coupling_size_MHz": 7.31, "highest_NQR_line_MHz": 3.81}, "Nb": {"Vzz_1e21_V_per_m2": -4.03, "asymmetry": 0.83, "isotope": "93Nb", "quadrupole_coupling_size_MHz": 31.2, "highest_NQR_line_MHz": 4.9}, "Se": {"Vzz_1e21_V_per_m2": 9.17, "asymmetry": 0.29}}}, "ground_state": {"method": "r²SCAN+rVV10", "program": "dft", "energy_above_hull_meV_per_atom": 0, "magnetic_order": "none"}, "notes_on_the_results": {"notes": ["By Löwdin's projections, Cu's d orbitals hold 9.74 electrons, and dxy + dx²−y² − (dxz + dyz)/2 − dz² is +0.03, with z along the axis of Vzz. These counts move charge from anions to cations, so they compare only between sites with like neighbours, and to about 0.03 electron. A positive imbalance makes Vzz more positive, but uneven p orbitals, which aren't counted, often outweigh it.", "Where the asymmetry is near 1, Vzz's sign and axis say little."]}, "run_times": {"this_property": ["r²SCAN+rVV10 single point with electric field gradients (16 atoms, 120 k-points): 20 s on 16 vCPUs (AMD EPYC).", "r²SCAN+rVV10 single point (16 atoms, 120 k-points): 25 s on 16 vCPUs (AMD EPYC).", "Together these used 12 vCPU-minutes."]}}